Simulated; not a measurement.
{"compound": "Ti(C16H22N2Si)(NMe2)2", "formula": "C20H34N4SiTi", "g_per_mol": 406.5, "ligands_with_charges_guessed_from_their_bond_lengths": {"C16H22N2Si": "Cc1c(C)c(C)[c-]([Si](C)(C)[N-]c2ccccn2)c1C, bound by 5 C and 1 N", "NMe2": "C[N-]C, bound by 1 N"}, "crystal": "The start is a measured structure (at 150 K, Bertolasi et al., 2007, doi:10.1039/b709923a; COD 7006196). As it's used here, it's in P2_1/c and is made of molecules, with 4 C20H34N4SiTi in a primitive cell.", "method": "Plane-wave PAW DFT in VASP 6.6.1, at 520 eV, without spin–orbit coupling. rev-vdW-DF2 relaxed the crystal, with its cell and in its starting symmetry unless a mode at Γ proved clearly unstable, and the free molecule. r²SCAN-D4, r²SCAN+rVV10 and, in all but the dearest crystals, PBE0-D4 are single points on those structures. The compound is taken to stay this crystal and to evaporate whole: melting, other crystal forms, the loss of a ligand and decomposition weren't calculated, so a value doesn't show that it can be sublimed. Each molecule is in a cube that keeps it over 9 Å from its images, with a dipole correction. The crystal's k-mesh is 2×2×1 for its energies, in a primitive cell of 10.0×12.8×16.9 Å, and repeats over at least 10.5 Å for its relaxation. PBE0's exact exchange is cut off at 7 Å in both phases. No larger or smaller molecule was tried in the vapour. Its vibrations weren't calculated, so it has no vapour pressure, and the crystal's stability is untested.", "known_errors": ["In a check against measurements, rev-vdW-DF2 met our marks for enthalpies and temperatures, but missed our mark for changes between like compounds. They're mostly halides, carbonyls, cyclopentadienyls and β-diketonates, with no amide or alkoxide. Some vibrations, single points and gases' shapes were redone after its first scores.", "On 69 measured crystals the enthalpy's mean error was 13% in rev-vdW-DF2, 13% in r²SCAN-D4, 19% in r²SCAN+rVV10 and 11% in PBE0-D4, with biases of +8%, +3%, +17% and +3%. Part of that is the measurements', as two of one compound differ by 13% on average, in the 39 that have several. In rev-vdW-DF2 the change between 92 like pairs was off by 14 kJ/mol (81% of its mean size), with the right sign in 40 of the 53 changes of 10 kJ/mol or more.", "On 29, the kelvins at which a measured pressure is reached were off by 8%, 12%, 8% and 12%, in that order of methods, and the pressures by a mean 1.0, 1.6, 1.0 and 1.7 powers of ten. For the 16 metal-organics, hypothetical packings included, log10 of the calculated pressure over the measured one averaged +1.2, +1.9, +0.1 and +2.4, and 9 M(acac)3's entropies of sublimation were 12 to 20% too high, which r²SCAN+rVV10's high enthalpies offset.", "Hypothetical packings were off by 24% in 25 enthalpies and 15% in 6 temperatures, in rev-vdW-DF2. The worst temperature, ZrBr4's, was off by -44%.", "A second DFT program, our DFT code, repeated 44 early crystals' static energies on the same structures. It differed by a mean 1.5% in r²SCAN+rVV10, but was always lower in rev-vdW-DF2: by 4 to 7% for compounds with carbon, and by up to 18% for halides.", "In small crystals, 680 eV (six tested) or finer grids (five) moved the static energies by 0.6% at most. Another 3 Å on the least vacuum and the mesh's least repeat (eleven) moved them by up to 0.3%, or 2% in SbI3. A larger cell for the vibrations moved six crystals' entropies by up to 1.6%, and their lowest optical modes by up to 7%, but in 39 whose first cell had forces of over 0.04 eV/Å it moved the entropy by up to 6%, and in 17 of those a low mode by 10 to 58%. ", "For a random 30 early molecules of over 35 atoms, a longer search of the gas's shapes, from another seed, gained at most 0.6 kJ/mol (0.3% of the static energy). "], "spin": {"net_unpaired_electrons": "0", "about": "No other spin of the crystal's own molecule was calculated."}, "sublimation": [{"change": "Ti(C16H22N2Si)(NMe2)2, crystal → Ti(C16H22N2Si)(NMe2)2, gas", "static_energy_kJ_per_mol": {"rev-vdW-DF2": 141.8, "r²SCAN-D4": 127.6, "r²SCAN+rVV10": 147.3, "PBE0-D4": 119.9, "range": "27.4 kJ/mol, 20% of their mean size"}, "enthalpy_at_298_K_kJ_per_mol_guessed_as_2RT_less": {"rev-vdW-DF2": 136.8, "r²SCAN-D4": 122.6, "r²SCAN+rVV10": 142.4, "PBE0-D4": 114.9, "range": "27.5 kJ/mol, 21% of their mean size"}}], "parts_of_the_first_static_energy_kJ_per_mol": {"parting_the_rigid_molecules_in_rev-vdW-DF2": 148.0, "their_relaxing_in_the_gas_in_rev-vdW-DF2": -6.2, "the_D4_term_of_r²SCAN-D4": 86.6, "the_D4_term_of_PBE0-D4": 135.5}, "in_rev-vdW-DF2": {"mean_bonds_Å": {"measured": {"Ti–N": 1.95, "Ti–C": 2.41}, "relaxed_crystal": {"Ti–N": 1.962, "Ti–C": 2.418}, "gas": {"Ti–N": 1.957, "Ti–C": 2.416}}, "crystal": {"density_g_per_cm3": 1.263, "short_contacts_between_molecules_Å": {"C···H": 2.44, "H···H": 2.12, "N···H": 2.73}, "space_group": "P2_1/c", "hall_symbol": "-P 2ybc", "cell_Å_and_degrees": [9.969, 16.931, 15.261, 90.0, 123.898, 90.0], "fractional_sites": "Ti 0.5694 0.8021 0.2475; Si 0.3172 0.9062 0.2361; N 0.1523 0.7688 0.2599; N 0.4794 0.7394 0.1219; N 0.7261 0.7295 0.3547; N 0.3757 0.8062 0.2574; C 0.0592 0.7120 0.2609; C 0.0884 0.6314 0.2625; C 0.2267 0.6087 0.2661; C 0.3269 0.6662 0.2677; C 0.2860 0.7471 0.2627; C 0.3124 0.7162 0.0470; C 0.5784 0.7183 0.0829; C 0.8418 0.7476 0.4659; C 0.7429 0.6470 0.3354; C 0.7719 0.8960 0.1437; C 0.9543 0.9030 0.3874; C 0.3959 0.9282 0.0399; C 0.6991 0.9435 0.4470; C 0.1241 0.9257 0.1053; C 0.3000 0.9544 0.3404; C 0.6899 0.9053 0.2007; C 0.7744 0.9090 0.3137; C 0.5246 0.9235 0.1560; C 0.6611 0.9289 0.3383; C 0.5031 0.9357 0.2409; H 0.9548 0.7324 0.2611; H 0.0063 0.5881 0.2617; H 0.2571 0.5464 0.2680; H 0.4351 0.6500 0.2703; H 0.2629 0.7427 0.9681; H 0.2363 0.7338 0.0750; H 0.3028 0.6511 0.0358; H 0.5782 0.6533 0.0729; H 0.7050 0.7365 0.1382; H 0.5330 0.7455 0.0047; H 0.8274 0.8081 0.4851; H 0.9683 0.7401 0.4893; H 0.8259 0.7070 0.5164; H 0.8663 0.6346 0.3548; H 0.6543 0.6308 0.2526; H 0.7249 0.6072 0.3859; H 0.8248 0.9530 0.1420; H 0.6877 0.8772 0.0613; H 0.8728 0.8536 0.1828; H 0.0120 0.9566 0.3815; H 0.0032 0.8525 0.3682; H 0.9945 0.8972 0.4705; H 0.3106 0.8783 0.0107; H 0.4489 0.9290 0.9931; H 0.3241 0.9826 0.0216; H 0.8297 0.9396 0.5074; H 0.6386 0.9016 0.4693; H 0.6598 0.0033 0.4521; H 0.1180 0.8955 0.0394; H 0.1097 0.9896 0.0883; H 0.0214 0.9054 0.1078; H 0.1778 0.9441 0.3219; H 0.3870 0.9311 0.4200; H 0.3194 0.0188 0.3420"}, "gas": {"Ti(C16H22N2Si)(NMe2)2": {"search": "The learned potential OrbMol-v2 relaxed 32 shaken starts, with any groups turned, and no other isomer tried. DFT relaxed the shape that it has in the crystal's start, and the potential's lowest. They ended within 0.3 kJ/mol.", "ligand_atoms_at_bonding_distance": "Ti has 5 C and 3 N", "dipole_D": 3.0, "structure_Å": "Ti 0.595 -0.627 -0.169; Si -0.874 1.397 1.459; N -2.240 2.492 -0.866; N 1.987 0.302 -1.121; N 0.064 -1.990 -1.452; N -0.815 0.789 -0.196; C -2.955 3.114 -1.812; C -3.024 2.691 -3.137; C -2.298 1.548 -3.493; C -1.546 0.888 -2.533; C -1.536 1.383 -1.207; C 2.065 1.710 -1.465; C 3.250 -0.375 -1.359; C -0.984 -2.976 -1.250; C 0.637 -2.148 -2.781; C 3.308 -2.124 1.609; C 0.685 -3.776 1.554; C 2.620 0.932 2.127; C -1.799 -1.781 2.048; C -0.089 3.092 1.678; C -2.578 1.452 2.252; C 1.938 -1.521 1.681; C 0.722 -2.283 1.672; C 1.612 -0.164 1.948; C -0.352 -1.395 1.920; C 0.182 -0.052 2.053; H -3.504 4.004 -1.485; H -3.625 3.238 -3.865; H -2.319 1.177 -4.520; H -0.969 -0.006 -2.770; H 2.824 2.239 -0.851; H 1.094 2.199 -1.320; H 2.364 1.836 -2.526; H 3.542 -0.301 -2.427; H 3.182 -1.446 -1.111; H 4.079 0.066 -0.766; H -1.453 -2.867 -0.265; H -0.601 -4.014 -1.341; H -1.781 -2.860 -2.014; H 1.128 -3.138 -2.895; H 1.375 -1.364 -2.989; H -0.151 -2.096 -3.562; H 3.568 -2.602 2.571; H 4.081 -1.373 1.398; H 3.377 -2.908 0.838; H 1.141 -4.246 2.443; H 1.251 -4.128 0.676; H -0.338 -4.163 1.464; H 2.208 1.919 1.889; H 3.512 0.777 1.502; H 2.961 0.967 3.177; H -1.922 -2.873 2.033; H -2.429 -1.363 1.245; H -2.212 -1.417 3.002; H 0.789 3.243 1.033; H 0.216 3.259 2.724; H -0.835 3.855 1.407; H -3.031 2.438 2.068; H -3.260 0.691 1.850; H -2.499 1.300 3.341"}}}, "run_times": ["r²SCAN single point on a molecule, to choose its spin, in VASP (60 atoms): 106 s on 16 vCPUs (AMD EPYC).", "rev-vdW-DF2 relaxation of a crystal and its cell in VASP (240 atoms): 2,203 s on 32 vCPUs (Intel Xeon).", "single points on a crystal, up to r²SCAN+rVV10, in VASP (240 atoms): 1,212 s on 32 vCPUs (AMD EPYC).", "single points on a crystal, up to PBE0, in VASP (240 atoms): 7,538 s on 32 vCPUs (Intel Xeon).", "rev-vdW-DF2 single point on a molecule in its crystal's shape, in VASP (60 atoms): 243 s on 16 vCPUs (AMD EPYC).", "a search of a molecule's shapes, with the learned potential OrbMol-v2 (60 atoms): 240 s on 8 vCPUs (Intel Xeon).", "rev-vdW-DF2 relaxation of a molecule in VASP, 2 runs (60 atoms): 1,093 to 1,449 s each on 16 vCPUs (AMD EPYC).", "single points on a molecule, up to r²SCAN+rVV10, in VASP (60 atoms): 645 s on 16 vCPUs (AMD EPYC).", "single points on a molecule, up to PBE0, in VASP (60 atoms): 230 s on 16 vCPUs (AMD EPYC)."]}